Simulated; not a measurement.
{"formula": "Sr7Ir4O19", "space_group": "P-1", "property": "electric field gradients and quadrupole couplings", "method": {"name": "r²SCAN", "program": "dft", "known_error": "These runs use the DFT code's usual PAW data, as the ground state did."}, "notes": ["The gradients are for atoms at rest. Vzz is the tensor's principal value of largest size. A coupling is the size of eQVzz/h, for the isotope's tabulated quadrupole moment Q (Stone, IAEA, INDC(NDS)-0833, 2021). A site's number counts its element's sites in the structure's order.", "Spin–orbit coupling is left out, which can move the gradients at and beside Ir. In our tests it moved some heavy elements' by next to nothing, and Bi's in Bi₂Se₃ by over half.", "The gradients are those of the magnetic state, whose order, uneven filling of the orbitals or slight distortion can give a site a gradient or an asymmetry that the structure's symmetry forbids. Where it makes a site's atoms differ, the largest is given. An NQR line leaves out the hyperfine field of that order, which would split it.", "The gradient at Ir depends on how its open d shell is filled, which spin–orbit coupling, left out here, can change. In our tests on four salts of Fe with nearly degenerate d orbitals, the splittings were mostly 1.6 to 3 times too large.", "The remaining notes are on the crystal's structure and ground state.", "With spin–orbit coupling a gap in r²SCAN is usually too narrow, so it needn't be nearer the real one than the gap without.", "The magnetic orders were compared without spin–orbit coupling, which is strong on Ir, and can change which is lowest.", "r²SCAN can choose the wrong magnetic order, or give one to a crystal that really has none."], "caution": "Some of these results are doubtful; see the notes after them.", "structure": {"cell": {"a": 5.528, "b": 7.363, "c": 10.489, "alpha": 97.71, "beta": 90.8, "gamma": 111.53}, "sites": [["Sr", "1a", 0, 0, 0], ["Sr", "2i", 0.087, 0.1628, 0.6634], ["Sr", "2i", 0.2887, 0.5845, 0.9095], ["Sr", "2i", 0.3593, 0.7116, 0.5433], ["Ir", "2i", 0.1695, 0.3376, 0.2801], ["Ir", "2i", 0.4698, 0.9328, 0.179], ["O", "1d", 0.5, 0, 0], ["O", "2i", 0.0072, 0.4964, 0.663], ["O", "2i", 0.1179, 0.2138, 0.4369], ["O", "2i", 0.1248, 0.7696, 0.1323], ["O", "2i", 0.1607, 0.8851, 0.7872], ["O", "2i", 0.1849, 0.397, 0.1108], ["O", "2i", 0.3755, 0.1695, 0.2162], ["O", "2i", 0.3975, 0.2619, 0.8739], ["O", "2i", 0.4524, 0.9084, 0.3546], ["O", "2i", 0.4909, 0.5245, 0.3465]], "relaxed_in": "r²SCAN", "starting_structure": "a guess, made by putting other elements into another crystal's structure, and relaxing or resizing it with learned potentials"}, "values": {"sites": {"Sr1": {"Vzz_1e21_V_per_m2": 4.59, "asymmetry": 0.25, "isotope": "87Sr", "quadrupole_coupling_size_MHz": 33.9, "highest_NQR_line_MHz": 5.61}, "Sr2": {"Vzz_1e21_V_per_m2": -4.14, "asymmetry": 0.99, "isotope": "87Sr", "quadrupole_coupling_size_MHz": 30.6, "highest_NQR_line_MHz": 4.66}, "Sr3": {"Vzz_1e21_V_per_m2": 3.25, "asymmetry": 0.87, "isotope": "87Sr", "quadrupole_coupling_size_MHz": 23.9, "highest_NQR_line_MHz": 3.73}, "Sr4": {"Vzz_1e21_V_per_m2": -4.58, "asymmetry": 0.1, "isotope": "87Sr", "quadrupole_coupling_size_MHz": 33.8, "highest_NQR_line_MHz": 5.63}, "Ir1": {"Vzz_1e21_V_per_m2": -17.4, "asymmetry": 0.41, "Vzz_axis": "towards a neighbouring O", "isotope": "191Ir", "quadrupole_coupling_size_MHz": 342, "highest_NQR_line_MHz": 176}, "Ir2": {"Vzz_1e21_V_per_m2": 8.7, "asymmetry": 0.43, "Vzz_axis": "towards a neighbouring O", "isotope": "191Ir", "quadrupole_coupling_size_MHz": 172, "highest_NQR_line_MHz": 88.4}, "O1": {"Vzz_1e21_V_per_m2": 12.6, "asymmetry": 0.11, "isotope": "17O", "quadrupole_coupling_size_MHz": 7.83, "highest_NQR_line_MHz": 2.34}, "O2": {"Vzz_1e21_V_per_m2": 9.06, "asymmetry": 0.09, "isotope": "17O", "quadrupole_coupling_size_MHz": 5.61, "highest_NQR_line_MHz": 1.68}, "O3": {"Vzz_1e21_V_per_m2": 7.36, "asymmetry": 0.41, "isotope": "17O", "quadrupole_coupling_size_MHz": 4.56, "highest_NQR_line_MHz": 1.33}, "O4": {"Vzz_1e21_V_per_m2": 8.23, "asymmetry": 0.05, "isotope": "17O", "quadrupole_coupling_size_MHz": 5.09, "highest_NQR_line_MHz": 1.53}, "O5": {"Vzz_1e21_V_per_m2": 11.4, "asymmetry": 0.26, "isotope": "17O", "quadrupole_coupling_size_MHz": 7.05, "highest_NQR_line_MHz": 2.09}, "O6": {"Vzz_1e21_V_per_m2": 6.88, "asymmetry": 0.1, "isotope": "17O", "quadrupole_coupling_size_MHz": 4.26, "highest_NQR_line_MHz": 1.28}, "O7": {"Vzz_1e21_V_per_m2": 11.8, "asymmetry": 0.18, "isotope": "17O", "quadrupole_coupling_size_MHz": 7.32, "highest_NQR_line_MHz": 2.18}, "O8": {"Vzz_1e21_V_per_m2": 7.91, "asymmetry": 0.26, "isotope": "17O", "quadrupole_coupling_size_MHz": 4.9, "highest_NQR_line_MHz": 1.45}, "O9": {"Vzz_1e21_V_per_m2": 9.12, "asymmetry": 0.09, "isotope": "17O", "quadrupole_coupling_size_MHz": 5.65, "highest_NQR_line_MHz": 1.69}, "O10": {"Vzz_1e21_V_per_m2": 8.35, "asymmetry": 0.11, "isotope": "17O", "quadrupole_coupling_size_MHz": 5.17, "highest_NQR_line_MHz": 1.55}}}, "ground_state": {"method": "r²SCAN", "program": "dft", "energy_above_hull_meV_per_atom": 0, "magnetic_order": "antiferromagnetic"}, "notes_on_the_results": {"notes": ["By Löwdin's projections in the DFT code, Ir1's d orbitals hold 6.58 electrons, and dxy + dx²−y² − (dxz + dyz)/2 − dz² is −0.03, with z along the axis of Vzz; Ir2's d orbitals hold 6.60 electrons, and dxy + dx²−y² − (dxz + dyz)/2 − dz² is +0.04, with z along the axis of Vzz. These counts move charge from anions to cations, so they compare only between sites with like neighbours, and to about 0.03 electron. A positive imbalance makes Vzz more positive, but uneven p orbitals, which aren't counted, often outweigh it.", "The gradient at Ir1 and Ir2 is less sure than the known error says.", "Where the asymmetry is near 1, Vzz's sign and axis say little.", "The remaining notes are on the crystal's structure and ground state.", "The crystal's relaxation began in space group C2/m with 30 atoms in the primitive cell, and didn't keep that symmetry.", "The ground state's band edges weren't searched for again with spin–orbit coupling, so its gap with that may be too wide.", "Without a U, the gap in r²SCAN of a compound with moments on an open d shell can be several times too narrow."]}, "run_times": {"this_property": ["r²SCAN single point with electric field gradients (60 atoms, 60 k-points, spin-polarised): 3.0 min on 16 vCPUs (Intel Xeon).", "r²SCAN single point (60 atoms, 60 k-points, spin-polarised): 2.1 min on 16 vCPUs (AMD EPYC).", "Together these used 81 vCPU-minutes."]}}